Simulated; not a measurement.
{"formula": "BaTiN2", "space_group": "P4/nmm", "property": "effective masses", "method": {"name": "r²SCAN without spin–orbit coupling or phonons, as the bare bands' conductivity masses, averaged over each edge's carriers at 300 K", "program": "The DFT code and BoltzTraP2 26.3.1"}, "notes": ["A carrier's mass is the harmonic mean over directions.", "The distance to the next band is the least at one k-point, among the states within 0.1 eV of the edge.", "Values are capped at 50 mₑ. A heavier mass is only rough, and the interpolation's noise can make it far too light."], "caution": "Some of these results are doubtful; see the notes after them.", "structure": {"origin_choice": 2, "cell": {"a": 3.985, "c": 8.04}, "sites": [["Ba", "2c", 0.25, 0.25, 0.3309], ["Ti", "2c", 0.25, 0.25, 0.9207], ["N", "2a", 0.75, 0.25, 0], ["N", "2c", 0.25, 0.25, 0.6953]], "relaxed_in": "r²SCAN", "starting_structure": "a calculated one, made by putting other elements into a structure from the Materials Project or the Crystallography Open Database and relaxing it with the learned potential PET-OMat"}, "values": {"electron_mass_mₑ": 0.33, "electron_masses_by_direction_mₑ": {"in the ab plane": 0.22, "along c": "over 50"}, "electron_density_of_states_mass_mₑ": 1.1, "effective_density_of_conduction_states_at_300_K_per_cm3": 2.7e+19, "conduction_bottom_at": "Γ", "distance_to_the_next_conduction_band_eV": 0.78, "hole_mass_mₑ": 0.89, "hole_masses_by_direction_mₑ": {"in the ab plane": 0.6, "along c": "over 50"}, "hole_density_of_states_mass_mₑ": 5.1, "effective_density_of_valence_states_at_300_K_per_cm3": 2.9e+20, "valence_top_at": "M", "distance_to_the_next_valence_band_eV": 0.0}, "ground_state": {"method": "r²SCAN", "program": "dft", "energy_above_hull_meV_per_atom": 0, "magnetic_order": "none"}, "notes_on_the_results": {"notes": ["Electrons, whose edge lies at Γ: 0.22 mₑ in the ab plane and 4300 along c, with a harmonic mean of 0.33. Their density-of-states mass, with all bands and valleys, is 1.06 mₑ. At the edge's own wavevector, the next band lies 0.83 eV higher. Among the states within 0.1 eV of the edge, that vertical distance falls to about 0.78 eV.", "Holes, whose edge lies at M: 0.60 mₑ in the ab plane and over 75 along c, with a harmonic mean of 0.89. Their density-of-states mass, with all bands and valleys, is 5.08 mₑ. Two bands meet at the edge.", "The gap of these bands, 1.00 eV, is well under HSE06's with spin–orbit coupling, 1.74, so a light band's mass is probably too light.", "The remaining notes are on the crystal's structure and ground state.", "At its size, the gap in r²SCAN is typically 20 to 40% too narrow, by our tests, and can be under half the real one."], "on_the_method": {"known_error": "These bands' gap is far from HSE06's, which our tests don't cover, and a light band's mass can then be off by a factor of two or more."}}, "run_times": {"this_property": ["r²SCAN single point with band energies, 3 runs (8 atoms, 64 k-points): from 5 s (bands at 2 k-points) to 16 s (bands at 203 k-points) on 4 vCPUs (AMD EPYC), summing to 29 s.", "r²SCAN single point with band energies, 4 runs (8 atoms, 64 k-points): from 6 s to 9 s (both of those: bands at 320 k-points) on 16 vCPUs (AMD EPYC), summing to 31 s.", "BoltzTraP2, band interpolation and Boltzmann transport (8 atoms, 3 bands, 715 irreducible k-points): 27 s on 4 vCPUs (AMD EPYC).", "Together these used 12 vCPU-minutes."]}}